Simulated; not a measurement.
{"formula": "Ba2Mg3Ag2", "space_group": "C2/m", "property": "electric field gradients and quadrupole couplings", "method": {"name": "r²SCAN", "program": "dft", "known_error": "These runs use the DFT code's usual PAW data, as the ground state did."}, "notes": ["The gradients are for atoms at rest. Vzz is the tensor's principal value of largest size. A coupling is the size of eQVzz/h, for the isotope's tabulated quadrupole moment Q (Stone, IAEA, INDC(NDS)-0833, 2021). A site's number counts its element's sites in the structure's order.", "The gradients are those of the magnetic state, whose order, uneven filling of the orbitals or slight distortion can give a site a gradient or an asymmetry that the structure's symmetry forbids. Where it makes a site's atoms differ, the largest is given. An NQR line leaves out the hyperfine field of that order, which would split it."], "caution": "Some of these results are doubtful; see the notes after them.", "values": {"sites": {"Ba": {"Vzz_1e21_V_per_m2": -7.17, "asymmetry": 0.94, "isotope": "137Ba", "quadrupole_coupling_size_MHz": 40.9, "highest_NQR_line_MHz": 23.2}, "Mg1": {"Vzz_1e21_V_per_m2": 1.54, "asymmetry": 0.03, "Vzz_axis": "at 86° to its shortest bond (to Ag)", "isotope": "25Mg", "quadrupole_coupling_size_MHz": 7.39, "highest_NQR_line_MHz": 2.22}, "Mg2": {"Vzz_1e21_V_per_m2": 0.97, "asymmetry": 0.69, "Vzz_axis": "at 68° to its shortest bond (to Ag)", "isotope": "25Mg", "quadrupole_coupling_size_MHz": 4.66, "highest_NQR_line_MHz": 1.3}, "Ag": {"Vzz_1e21_V_per_m2": 9.19, "asymmetry": 0.4}}}, "structure": {"cell": {"a": 12.195, "b": 4.619, "c": 8.512, "beta": 118.73}, "sites": [["Ba", "4i", 0.3634, 0, 0.2296], ["Mg", "2a", 0, 0, 0], ["Mg", "4i", 0.1487, 0, 0.4284], ["Ag", "4i", 0.3663, 0, 0.7896]], "relaxed_in": "r²SCAN", "starting_structure": "a calculated one from the Alexandria database"}, "ground_state": {"method": "r²SCAN", "program": "dft", "energy_above_hull_meV_per_atom": 18, "magnetic_order": "ferromagnetic", "kind_of_order_is_decided_in_this_method": false}, "notes_on_the_results": {"notes": ["At Ba and Ag, a coarser mesh of k-points may change the gradient by up to a quarter, or by 0.04 × 10²¹ V/m² where it is small.", "Where the asymmetry is near 1, Vzz's sign and axis say little.", "The remaining notes are on the crystal's structure and ground state.", "The magnetic order is undecided, since the lowest states are too close to rank with confidence. DFT often gives a metal weak moments that the real one lacks, so this one's may not be real."]}, "run_times": {"this_property": ["r²SCAN single point with electric field gradients (7 atoms, 1,920 k-points, spin-polarised): 2.6 min on 16 vCPUs (Intel Xeon).", "r²SCAN single point with electric field gradients on a coarser k-mesh as a check (7 atoms, 864 k-points, spin-polarised): 4.6 min on 16 vCPUs (Intel Xeon).", "Together these used 1.9 vCPU-hours."]}}